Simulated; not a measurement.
{"formula": "VCrSi4", "space_group": "P2", "property": "relaxed structure and formation energy", "method": {"name": "r²SCAN", "program": "dft", "known_error": "On magnetic metals in our tests, it missed measured formation enthalpies by 0.08 eV per atom and volumes by 2% on average. Its competing phases and elements may have used any of our builds. Put on one zero, their energies agreed within 0.13 meV per atom in nine of ten, but about one magnetic run in fifty ended in another state."}, "notes": ["A learned potential took the relaxation's first steps, and DFT finished it. No distortion of lower symmetry was looked for, except any that an order of spins or orbitals brings, so the crystal may be unstable against one.", "The hull is built from a list of measured and predicted phases of these elements, in the same method. Most of those were relaxed by a learned potential and then loosely by DFT, which in a few left the potential's cell as it was.", "In our tests the cohesive energies of 22 transition metals missed by 0.4 eV per atom on average, and a compound carries its elements' errors in proportion.", "The states at the Fermi level are averaged over about 0.1 eV.", "A label such as V1 counts that element's sites, in the structure's order.", "The formation energy is relative to bcc V, antiferromagnetic bcc Cr and diamond Si.", "Our list of phases has no other structure of this formula, so none was compared.", "The relaxed crystal is itself among the listed phases, one from the Materials Project.", "r²SCAN puts the magnetic metals Cr, Fe and Co too low in energy beside many of their compounds, so one that has been made can seem unstable, most of all where that element is among its competing phases. In our tests, the formation energies of CoSb, Co₂P, Zr₂Co, HfCo₂, FeGe, FeSi and Cr₃Si lay about 0.1 to 0.2 eV per atom above measured ones, but those of Pt's alloys with Cr or Fe (CrPt₃, FePt, FePt₃ and Fe₃Pt) lay about as far below.", "r²SCAN can give a metal moments that are too large, or that the real one lacks, and can choose the wrong order."], "structure": {"cell": {"a": 4.452, "b": 12.629, "c": 4.461, "beta": 119.8}, "sites": [["V", "1a", 0, 0, 0], ["V", "1a", 0, 0.4972, 0], ["V", "1c", 0.5, 0.667, 0], ["Cr", "1b", 0, 0.3301, 0.5], ["Cr", "1b", 0, 0.8337, 0.5], ["Cr", "1c", 0.5, 0.1673, 0], ["Si", "2e", 0.1715, 0.1663, 0.3367], ["Si", "2e", 0.1718, 0.6662, 0.3365], ["Si", "2e", 0.3348, 0.498, 0.6628], ["Si", "2e", 0.336, 0.8332, 0.1729], ["Si", "2e", 0.336, 1, 0.6655], ["Si", "2e", 0.3372, 0.3316, 0.1712]], "relaxed_in": "r²SCAN", "before_relaxation": {"source": "a calculated one from the Materials Project", "space_group": "P2", "cell": {"a": 4.489, "b": 12.683, "c": 4.499, "beta": 119.82}, "sites": [["V", "1a", 0, 0, 0], ["V", "1a", 0, 0.4995, 0], ["V", "1c", 0.5, 0.6663, 0], ["Cr", "1b", 0, 0.3323, 0.5], ["Cr", "1b", 0, 0.8326, 0.5], ["Cr", "1c", 0.5, 0.1676, 0], ["Si", "2e", 0.17, 0.1668, 0.3362], ["Si", "2e", 0.174, 0.6671, 0.3382], ["Si", "2e", 0.3343, 0.4988, 0.6606], ["Si", "2e", 0.3347, 0.8332, 0.1724], ["Si", "2e", 0.3362, 0.9998, 0.6659], ["Si", "2e", 0.3376, 0.3324, 0.1701]]}}, "values": {"formation_energy_eV_per_atom": -0.343, "energy_above_hull_meV_per_atom": 23, "cohesive_energy_eV_per_atom": 4.81, "band_gap_eV": 0.0, "states_at_fermi_level_per_eV_per_atom": 0.28, "unenhanced_sommerfeld_coefficient_mJ_per_K2_per_mol_of_atoms": 0.65, "density_g_per_cm3": 4.93, "volume_Å3_per_atom": 12.09, "magnetic_order": "ferromagnetic", "kind_of_order_is_decided_in_this_method": true, "net_moment_μB_per_formula_unit": 0.94, "dimensions_of_bonding": 3, "is_polar": true, "nearest_neighbours_Å": {"Cr–Si": 2.44, "Si–Si": 2.45, "V–Si": 2.46}, "neighbours": {"V1": "10 Si at 2.47 to 2.59 Å and 4 Cr (2 at 3.06 and 2 at 3.07 Å)", "V2 and V3": "10 Si at 2.46 to 2.60 Å, 2 Cr at 3.07 Å and 2 V at 3.09 Å", "Cr1 and Cr3": "10 Si at 2.44 to 2.60 Å, 2 Cr at 3.04 Å and 2 V at 3.07 Å", "Cr2": "10 Si at 2.47 to 2.60 Å and 4 V (2 at 3.06 and 2 at 3.07 Å)", "Si1 and Si6": "4 Cr at 2.44 to 2.60 Å, 5 Si at 2.45 to 2.61 Å and 1 V at 2.46 to 2.47 Å", "Si2 and Si3": "5 Si at 2.45 to 2.61 Å, 1 Cr at 2.48 Å and 4 V at 2.50 to 2.60 Å", "Si4": "5 Si (2 at 2.46, 1 at 2.53 and 2 at 2.60 Å), 2 V at 2.47 Å and 3 Cr (1 at 2.56, 1 at 2.57 and 1 at 2.60 Å)", "Si5": "5 Si at 2.46 to 2.60 Å, 2 Cr at 2.47 and 2.48 Å and 3 V (1 at 2.56, 1 at 2.58 and 1 at 2.59 Å)"}, "lowest_mixture_of_other_formulas": [{"formula": "CrSi2", "space_group": "I4/mmm", "share_of_atoms": 0.5, "formation_energy_eV_per_atom": -0.267, "structure_is_from": "the Materials Project"}, {"formula": "VSi2", "space_group": "P6_222", "share_of_atoms": 0.5, "formation_energy_eV_per_atom": -0.464, "structure_is_from": "the Materials Project"}], "energy_above_that_mixture_meV_per_atom": 23}, "notes_on_the_results": {"notes": ["The CrSi₂ in the mixture lies 21 meV per atom below a measured form, which is in space group P6_422 (COD 1532201).", "Its electrons could fill whole bands, but these overlap the next by at least 0.83 eV."]}, "run_times": {"relaxation_and_ground_state": ["The learned potential PET-OMat, first guess at the structure, which DFT may not use (18 atoms): 9 s on 4 vCPUs (AMD EPYC).", "r²SCAN single point, 42 runs: from 20 s (18 atoms, 42 k-points, spin-polarised) to 8.8 min (36 atoms, 120 k-points, spin-polarised, light settings) on 4 vCPUs, summing to 87 min.", "r²SCAN single point, 5 runs (36 atoms, spin-polarised): from 5 s (135 k-points, light settings) to 8 s (192 k-points) on one H100 GPU, summing to 33 s.", "r²SCAN single point, 19 runs (36 atoms, spin-polarised): from 50 s (135 k-points, light settings) to 3.0 min (120 k-points, light settings) on 16 vCPUs, summing to 27 min.", "r²SCAN relaxation, 8 runs (spin-polarised): from 52 s (18 atoms, 225 k-points, 5 steps) to 2.6 min (36 atoms, 96 k-points, 5 steps) on 16 vCPUs, summing to 14 min.", "r²SCAN relaxation, 2 runs (18 atoms, 160 k-points, spin-polarised, 8 steps): 3.0 to 6.2 min each on 4 vCPUs.", "r²SCAN single point (18 atoms, 225 k-points, spin-polarised, light settings): 12 min on 4 vCPUs (Intel Xeon 6975P-C).", "r²SCAN single point (18 atoms, 192 k-points, spin-polarised, light settings): 66 s on one H100 GPU.", "r²SCAN single point, with its SCF unconverged (18 atoms, 192 k-points, spin-polarised, light settings): 22 min on 4 vCPUs (Intel Xeon Platinum 8488C).", "r²SCAN single point with band energies (18 atoms, 462 k-points, bands at 306 k-points, spin-polarised): 89 s on 16 vCPUs (AMD EPYC).", "r²SCAN single point with band energies (18 atoms, 462 k-points, bands at 10 k-points, spin-polarised): 3.6 min on 4 vCPUs (Intel Xeon 6975P-C).", "Together these used 20 vCPU-hours and 99 s of an H100."]}}